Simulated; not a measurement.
{"stack_from_the_bottom_up": "Au(111) | Ir(111)", "subject": "The electrical resistance and the adhesion of a clean, sharp join of two conductors, as at the floor of a via in a chip's wiring.", "series": ["Sharp joins with Au(111) (what changes is the other conductor, and with it the match of the lattices)", "Sharp joins with Ir(111) (what changes is the other conductor, and with it the match of the lattices)"], "method": {"structure": "Plane-wave PAW r²SCAN in our DFT code, at 0 K, with a smooth cutoff centred on 570 eV and no spin–orbit coupling. The slab has 126 atoms and 86 Å², with vacuum beyond it and a dipole correction. Its crystals share one plane lattice, at which each bulk was relaxed along the normal. Each lead's outer planes keep that bulk's spacing, and the upper ones move as one block. The rest was relaxed with 12 k-points in the plane and 0.2 eV of Gaussian smearing, without spin.", "search": "The learned potentials PET-MAD-XS and PET-MAD proposed forms, in 360 relaxations and short anneals. Those varied each crystal's translation and twin, and the number of each lead's atoms at its face (by whole formula units), which come from or go to its bulk. 2 of 2 independent searches ended within 0.01 J/m² of PET-MAD's lowest. r²SCAN relaxed 6 forms, and the lowest that kept both leads' crystals whole is given, whose start PET-MAD had put 0.02 J/m² over its own. The faces, their terminations and orientation, and the repeat were chosen, and not searched. The interfaces were kept sharp, so mixing and reaction weren't tried.", "resistance": "Landauer transmission at zero bias between two semi-infinite perfect crystals, from plane-wave PAW DFT in our DFT code, in r²SCAN, PBEsol, LAK (the meta-GGA of Lebeda, Aschebrock and Kümmel) and PBEsol+SOC (with spin–orbit coupling), all on one structure. The junction's potential comes from a slab of 239 atoms, with about 15 Å or more of each crystal, k-points that span 38 Å or more, a Gaussian smearing of 0.1 eV and no search for lower electronic states. Each crystal's potential comes from a bulk run of its own. The plane waves fade out smoothly around 570 eV in r²SCAN, 330 eV in PBEsol, 570 eV in LAK and 330 eV in PBEsol+SOC. The conductance per area, G, is averaged over the electrons' energies at 300 K, with the atoms at rest, and is summed over 74 inequivalent k-points in r²SCAN, on a fixed mesh of 12×12. With G₁ and G₂ the perfect crystals' ballistic conductances, the specific resistance is 1/G − (1/G₁ + 1/G₂)/2, a formula that takes the arriving electrons' directions to be randomised. 1 fΩ m² is 10⁻¹⁵ Ω m².", "adhesion": "The work of adhesion parts two materials. A bare lead is left with a perfect, pure face, for which any atoms come from or go to its bulk. Each half keeps the stack's plane lattice, and was shaken and relaxed by r²SCAN, with no search for reconstructions. The energies are single points with 22 k-points and 0.15 eV of smearing, extrapolated to none, each with a search for lower electronic states, which tries other magnetic orders in r²SCAN only. PBEsol and RPBE use r²SCAN's structures, scaled evenly to their own mean volume of the two leads."}, "checks_and_errors": {"resistance": "This method missed its lab check. On sharp joins of 27 pairs of elemental metals, the main method differed from the resistances measured in cold, mostly sputtered multilayers by a factor of 1.8 on average, with 16 too high, and several off by over threefold. A magnet counted by a quarter of the sum of its two spins' resistances. Without the 4 pairs that mix most in those samples the mean factor was 1.6. Where two pairs' measurements differ by over 75%, it ordered them rightly 83% of the time. Through a layer of h-BN it was many orders of magnitude under the one measurement, whose transferred sheet may not have been in clean contact. We found no usable measurement for a conducting liner, a residue or a compound's join. As a second code, SIESTA with TBtrans repeated 88 of our smaller junctions in PBEsol, on the same structures and by the same formula. Of those, 53 had a liner or residue, and 81 were drawn at random. It gave no result on 2 more. It hadn't finished 2 more. Our DFT code's whole resistance differed from SIESTA's by a median 1.9%, and by at most 17%.", "adhesion": "Works of adhesion missed our lab check, on 12 similar pairs, nearly all with Cu. Clean cells at 0 K differed from the measurements, most of which were made hot, by 99% of their size on average (10 too high).", "our_tests_of_these_stacks": "In 12 stacks, longer leads with refined k-points moved the resistance by under 4%, but by 9% through graphene. In eight, denser k-points moved the work by under 1%. Relaxing 4 Å more of each lead moved the work by up to 3%, and the resistance by up to 4% in six joins and by 5, 9 and 21% through three crystalline films. In 12 joins drawn at random, a search of twice the effort from another seed found a form over 0.01 J/m² lower once, by 0.02 J/m². Another orientation can change both values far more.", "limits": "A real join is often rough, mixed or contaminated. A small repeat has no widely spaced misfit dislocations, and fixes the crystals' orientation and strain."}, "layers_in_r²SCAN": {"lower Au": {"crystal": "fcc", "surface_cells": 12, "principal_strains_in_the_plane_percent": [-1.5, -1.5], "strain_along_the_normal_percent": 2.2}, "upper Ir": {"crystal": "fcc", "surface_cells": 13, "principal_strains_in_the_plane_percent": [1.5, 1.5], "strain_along_the_normal_percent": -0.8, "least_angle_between_its_closest_rows_and_those_of_the_crystal_below_deg": 16}, "atoms_added_to_the_lower_and_the_upper_lead's_perfect_face": [1, 0]}, "resistance": {"by_method": {"r²SCAN": {"specific_resistance_fOhm_m2": 0.687, "conductance_per_fOhm_m2": 0.6413, "perfect_crystal's_ballistic_conductance_per_fOhm_m2": {"lower Au": 0.831, "upper Ir": 1.85}, "percent_of_channels_reflected": {"lower Au": 22.9, "upper Ir": 65.3}, "percent_that_must_reflect_for_want_of_a_channel_at_the_same_wavevector_of_this_cell": {"lower Au": 0.0, "upper Ir": 55.0}, "change_in_the_resistance_on_every_other_k_point_percent": -0.3}, "PBEsol": {"specific_resistance_fOhm_m2": 0.7, "conductance_per_fOhm_m2": 0.6354, "perfect_crystal's_ballistic_conductance_per_fOhm_m2": {"lower Au": 0.825, "upper Ir": 1.87}, "percent_of_channels_reflected": {"lower Au": 23.0, "upper Ir": 66.0}, "percent_that_must_reflect_for_want_of_a_channel_at_the_same_wavevector_of_this_cell": {"lower Au": 0.0, "upper Ir": 56.0}, "change_in_the_resistance_on_every_other_k_point_percent": -0.2}, "LAK": {"specific_resistance_fOhm_m2": 0.678, "conductance_per_fOhm_m2": 0.6451, "perfect_crystal's_ballistic_conductance_per_fOhm_m2": {"lower Au": 0.838, "upper Ir": 1.82}, "percent_of_channels_reflected": {"lower Au": 23.0, "upper Ir": 64.5}, "percent_that_must_reflect_for_want_of_a_channel_at_the_same_wavevector_of_this_cell": {"lower Au": 0.0, "upper Ir": 54.0}, "change_in_the_resistance_on_every_other_k_point_percent": -1.5}, "PBEsol+SOC": {"specific_resistance_fOhm_m2": 0.715, "conductance_per_fOhm_m2": 0.6252, "perfect_crystal's_ballistic_conductance_per_fOhm_m2": {"lower Au": 0.832, "upper Ir": 1.76}, "percent_of_channels_reflected": {"lower Au": 24.9, "upper Ir": 64.5}, "percent_that_must_reflect_for_want_of_a_channel_at_the_same_wavevector_of_this_cell": {"lower Au": 0.0, "upper Ir": 53.0}, "change_in_the_resistance_on_every_other_k_point_percent": -0.7}}, "range_across_methods_as_percent_of_their_mean": 5.3, "what_it_adds_to_a_via_of_10_by_10_nm_in_r²SCAN_ohm": 6.87, "specific_resistance_if_the_join_scattered_every_electron_at_random_from_r²SCAN's_leads_fOhm_m2": 0.872}, "adhesion": {"lower Au | upper Ir": {"work_of_adhesion_J_m2": {"r²SCAN": 2.41, "PBEsol": 2.67, "RPBE": 1.72}, "work_functions_of_the_parted_faces_in_r²SCAN_eV": {"lower half": 5.25, "upper half": 5.53}}}, "other_low_forms": [{"r²SCAN_energy_over_the_given_form_J_m2": 0.016, "atoms_added_to_the_lower_and_the_upper_lead's_perfect_face": [0, 0], "r²SCAN_specific_resistance_fOhm_m2": 0.678}], "with_copper_for_comparison": {"Au(111) | Cu(111)": {"specific_resistance_fOhm_m2": {"r²SCAN": 0.266, "PBEsol": 0.259, "LAK": 0.279, "PBEsol+SOC": 0.262}, "work_of_adhesion_J_m2": {"r²SCAN": 2.23, "PBEsol": 2.4, "RPBE": 1.48}}, "Cu(111) | Ir(111)": {"specific_resistance_fOhm_m2": {"r²SCAN": 0.486, "PBEsol": 0.488, "LAK": 0.503, "PBEsol+SOC": 0.496}, "work_of_adhesion_J_m2": {"r²SCAN": 3.39, "PBEsol": 3.57, "RPBE": 2.62}}}, "bonds_and_charges_in_r²SCAN": {"lower Au | upper Ir": {"spacing_of_the_two_first_layers_A": 2.42, "their_ranges_of_heights_A": [0.11, 0.03], "pairs_of_the_two_materials": {"Au-Ir": {"shortest_A": 2.86, "within_3.32_A": {"per_nm2": 45.5, "mean_A": 2.9}}}, "atoms_at_the_interface": {"lower Au": {"Au": {"atoms": 13, "mean_bader_charge_e": -0.03}}, "upper Ir": {"Ir": {"atoms": 13, "mean_bader_charge_e": 0.0}}}}, "the leads' deeper relaxed planes": {"lower Au": {"Au": {"atoms": 24, "mean_bader_charge_e": 0.0}}, "upper Ir": {"Ir": {"atoms": 26, "mean_bader_charge_e": 0.02}}}, "net_bader_charge_e_per_nm2": {"lower Au": -0.5, "upper Ir": 0.5}}, "structure": {"about": "The relaxed slab. Its first 24 atoms and its next 26 are perfect crystal, which the lower and the upper lead continue.", "cell_A": [[9.9528, 0.0, 0.0], [-4.9764, 8.6194, 0.0], [0.0, 0.0, 35.0]], "atoms_A": [["Au", -3.318, 5.746, 8.933], ["Au", 1.659, 0.0, 8.933], ["Au", 1.659, 2.873, 8.933], ["Au", 1.659, 5.746, 8.933], ["Au", 6.635, 0.0, 8.933], ["Au", 6.635, 2.873, 8.933], ["Au", -0.829, 4.31, 8.933], ["Au", -0.829, 7.183, 8.933], ["Au", 4.147, 1.437, 8.933], ["Au", 4.147, 4.31, 8.933], ["Au", 4.147, 7.183, 8.933], ["Au", -0.829, 1.437, 8.933], ["Au", -4.147, 7.183, 6.5], ["Au", 0.829, 1.437, 6.5], ["Au", 0.829, 4.31, 6.5], ["Au", 0.829, 7.183, 6.5], ["Au", 5.806, 1.437, 6.5], ["Au", 5.806, 4.31, 6.5], ["Au", -1.659, 5.746, 6.5], ["Au", 3.318, 0.0, 6.5], ["Au", 3.318, 2.873, 6.5], ["Au", 3.318, 5.746, 6.5], ["Au", 8.294, 0.0, 6.5], ["Au", -1.659, 2.873, 6.5], ["Ir", 7.667, 0.993, 25.366], ["Ir", 4.987, 1.656, 25.366], ["Ir", 2.308, 2.319, 25.366], ["Ir", -0.372, 2.982, 25.366], ["Ir", 6.901, 3.645, 25.366], ["Ir", 4.222, 4.308, 25.366], ["Ir", 1.542, 4.971, 25.366], ["Ir", -1.138, 5.634, 25.366], ["Ir", 6.136, 6.297, 25.366], ["Ir", 3.456, 6.96, 25.366], ["Ir", 0.776, 7.623, 25.366], ["Ir", -1.903, 8.286, 25.366], ["Ir", 0.394, 0.33, 25.366], ["Ir", -0.755, 1.435, 27.569], ["Ir", 6.518, 2.098, 27.569], ["Ir", 3.839, 2.761, 27.569], ["Ir", 1.159, 3.424, 27.569], ["Ir", -1.52, 4.087, 27.569], ["Ir", 5.753, 4.75, 27.569], ["Ir", 3.073, 5.413, 27.569], ["Ir", 0.394, 6.076, 27.569], ["Ir", -2.286, 6.739, 27.569], ["Ir", 4.987, 7.402, 27.569], ["Ir", 2.308, 8.065, 27.569], ["Ir", 4.604, 0.109, 27.569], ["Ir", 1.925, 0.772, 27.569], ["Au", 3.849, 8.501, 16.438], ["Au", -0.003, 4.526, 16.418], ["Au", -0.758, 7.175, 16.33], ["Au", 3.452, 1.215, 16.386], ["Au", 5.365, 3.181, 16.388], ["Au", 4.618, 5.851, 16.377], ["Au", -3.424, 7.848, 16.407], ["Au", 0.771, 1.878, 16.441], ["Au", 2.678, 3.871, 16.39], ["Au", 6.139, 0.531, 16.406], ["Au", 8.046, 2.524, 16.441], ["Au", -2.673, 5.178, 16.393], ["Au", -1.645, 2.889, 13.728], ["Au", -1.638, 5.743, 13.816], ["Au", -1.686, 8.607, 13.824], ["Au", 3.325, 2.857, 13.83], ["Au", 3.293, 5.749, 13.846], ["Au", 8.272, 0.027, 13.741], ["Au", 0.817, 1.426, 13.727], ["Au", 0.851, 4.293, 13.784], ["Au", 0.826, 7.212, 13.828], ["Au", 5.805, 1.477, 13.798], ["Au", 5.814, 4.34, 13.84], ["Au", 5.767, 7.184, 13.8], ["Au", -2.504, 4.323, 11.353], ["Au", -2.493, 7.186, 11.372], ["Au", 2.498, 1.436, 11.353], ["Au", 2.486, 4.308, 11.372], ["Au", 2.472, 7.169, 11.363], ["Au", 7.449, 1.433, 11.326], ["Au", -0.004, 2.88, 11.32], ["Au", -0.012, 5.75, 11.368], ["Au", 4.969, -0.005, 11.375], ["Au", 4.971, 2.877, 11.374], ["Au", 4.964, 5.745, 11.379], ["Au", -0.004, -0.008, 11.327], ["Ir", -1.898, 8.285, 18.808], ["Ir", 0.397, 0.327, 18.832], ["Ir", 7.669, 0.993, 18.831], ["Ir", 4.989, 1.659, 18.817], ["Ir", 2.314, 2.321, 18.823], ["Ir", -0.368, 2.983, 18.833], ["Ir", 6.9, 3.647, 18.824], ["Ir", 4.225, 4.309, 18.817], ["Ir", 1.549, 4.971, 18.819], ["Ir", -1.135, 5.637, 18.811], ["Ir", 6.136, 6.293, 18.817], ["Ir", 3.461, 6.955, 18.821], ["Ir", 0.778, 7.621, 18.808], ["Ir", 4.607, 0.107, 20.964], ["Ir", 1.932, 0.771, 20.967], ["Ir", -0.752, 1.435, 20.972], ["Ir", 6.518, 2.098, 20.969], ["Ir", 3.843, 2.761, 20.968], ["Ir", 1.163, 3.426, 20.97], ["Ir", -1.52, 4.092, 20.968], ["Ir", 5.754, 4.751, 20.968], ["Ir", 3.075, 5.413, 20.968], ["Ir", 0.394, 6.078, 20.965], ["Ir", -2.282, 6.741, 20.965], ["Ir", 4.991, 7.4, 20.969], ["Ir", 2.307, 8.062, 20.967], ["Ir", 6.135, 0.549, 23.182], ["Ir", 3.457, 1.213, 23.182], ["Ir", 0.776, 1.875, 23.181], ["Ir", 8.049, 2.54, 23.181], ["Ir", 5.37, 3.202, 23.183], ["Ir", 2.69, 3.864, 23.183], ["Ir", 0.01, 4.528, 23.182], ["Ir", -2.67, 5.192, 23.182], ["Ir", 4.603, 5.854, 23.183], ["Ir", 1.923, 6.516, 23.182], ["Ir", -0.756, 7.18, 23.182], ["Ir", -3.435, 7.844, 23.182], ["Ir", 3.837, 8.505, 23.181], ["Au", 1.929, 6.513, 16.385]]}, "run_times": ["r²SCAN relaxation of a bulk crystal, in our DFT code (1 atoms): 6 s on 16 vCPUs (Intel Xeon).", "r²SCAN relaxation of a bulk crystal, in our DFT code (1 atoms): 6 s on 8 vCPUs (AMD EPYC).", "r²SCAN relaxation of the bulk crystals on their common plane lattice, in our DFT code (1 atoms): 23 s on 16 vCPUs (AMD EPYC).", "search for the stack's forms with the learned potentials PET-MAD-XS and PET-MAD, 2 runs (125 atoms): 305 to 477 s each on 16 vCPUs (AMD EPYC, Intel Xeon).", "r²SCAN relaxation of the stack, in our DFT code, 6 runs (123 to 126 atoms): 433 to 1,502 s each on 16 vCPUs (AMD EPYC, Intel Xeon).", "r²SCAN single point of a strained bulk crystal, in our DFT code (1 atoms): 22 s on 16 vCPUs (Intel Xeon).", "r²SCAN single point, in our DFT code, 3 runs (60 to 126 atoms): 47 to 109 s each on one H100.", "r²SCAN relaxation of one of the parted halves, in our DFT code, 2 runs (60 to 65 atoms): 150 to 298 s each on 16 vCPUs (Intel Xeon).", "r²SCAN single point, in our DFT code, in which at least one calculation stopped for want of memory: 1,914 s on 16 vCPUs (Intel Xeon).", "PBEsol relaxation of a bulk crystal, in our DFT code (1 atoms): 10 s on 16 vCPUs (AMD EPYC).", "PBEsol relaxation of a bulk crystal, in our DFT code (1 atoms): 5 s on 8 vCPUs (AMD EPYC).", "PBEsol single point, in our DFT code, in which at least one calculation stopped for want of memory: 696 s on 16 vCPUs (Intel Xeon).", "PBEsol single point, in our DFT code (60 atoms): 20 s on one H100.", "RPBE relaxation of a bulk crystal, in our DFT code (1 atoms): 11 s on 16 vCPUs (Intel Xeon).", "RPBE relaxation of a bulk crystal, in our DFT code (1 atoms): 5 s on 8 vCPUs (AMD EPYC).", "RPBE single point, in our DFT code, 2 runs (60 to 65 atoms): 957 to 977 s each on 16 vCPUs (AMD EPYC, Intel Xeon).", "r²SCAN single point, in our DFT code (65 atoms): 1,761 s on 16 vCPUs (AMD EPYC).", "PBEsol single point, in our DFT code (65 atoms): 961 s on 16 vCPUs (Intel Xeon).", "PBEsol single point, in our DFT code (126 atoms): 807 s on 32 vCPUs (AMD EPYC).", "RPBE single point, in our DFT code (126 atoms): 939 s on 32 vCPUs (AMD EPYC).", "PBEsol single point of a strained bulk crystal, in our DFT code (1 atoms): 21 s on 16 vCPUs (Intel Xeon).", "RPBE single point of a strained bulk crystal, in our DFT code (1 atoms): 20 s on 16 vCPUs (Intel Xeon).", "r²SCAN transmission in our DFT code, 2 runs (238 to 239 atoms): 192 to 197 s each on one H100.", "PBEsol transmission in our DFT code (239 atoms): 117 s on one H100.", "LAK transmission in our DFT code (239 atoms): 188 s on one H100.", "PBEsol+SOC transmission in our DFT code (239 atoms): 711 s on one H100."]}